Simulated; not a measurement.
{"subject": "Diffusion of one Cu adatom on Al(111) with Zn in a quarter of its top layer", "series": ["Adatoms on Al(111) with Zn in a quarter of its top layer, in which the adatom changes", "Cu adatoms on Al(111), with a solute in a quarter of its top layer, in which the solute changes"], "substrate": "The cell has Al₆₀Zn₄ and one adatom, in 11.28 × 11.28 Å at 60°, and is 22.4 Å high. It was cut from the fcc crystal (a = 3.990 Å in r²SCAN+rVV10), with close-packed rows along x, and its lowest 32 atoms are held. The added element's arrangement is a chosen model, p(2×2), and wasn't compared with others, such as mixed, clustered or misfitted ones. The clean slab was relaxed in each semilocal method, also from one random shake, which found nothing lower by over 0.02 eV. No other reconstruction was tried, whatever the real face does.", "method": {"r²SCAN+rVV10": "Plane-wave PAW in the DFT code, with a cutoff of 450 eV (the middle of a smooth one), 3 × 3 k-points centred on Γ, Gaussian smearing of 0.15 eV extrapolated to zero, and a dipole correction. Sites and saddles were run without spin, unless a test of each found a lower magnetic state. Each site and saddle is converged to 0.03 eV/Å on DFT's own forces, and each saddle's DFT curvature along its path is negative or nearly zero, unless a doubt says otherwise. Forces had an SCF tolerance of 1e-6 eV an atom, which is looser than the default. Each energy had the default, and the program's search for lower electronic states.", "PBEsol": "Converged in the same way at its own lattice constant (+0.6%), with a cutoff of 420 eV. Its points began at r²SCAN+rVV10's, and it had no search of its own for other sites or paths.", "RPBE": "Converged in the same way at its own lattice constant (+1.9%), with a cutoff of 420 eV. r²SCAN+rVV10's points didn't give its barriers, so it had a search of its own, from those paths.", "search": "The learned potential PET-MAD-S v1.6.0, corrected to this case's 29 r²SCAN+rVV10 points, proposed the structures. From 9 unlike places it found 3 sites and traced 6 paths between sites, and 6 exchanges with one surface atom, of which DFT followed the lowest if it came within about 0.6 eV of the hops. Every energy here is DFT's, but which sites a saddle joins, and the stability of each point in other directions, rest on that corrected potential.", "left_out": "The energies have no zero-point or thermal part, and no spin–orbit coupling. The cell is neutral, and the surface has no defects but those named."}, "known_errors": ["No measurement on a strained, capped, alloyed or partly covered metal was compared. Against 87 measured barriers on flat faces, mostly of metals, r²SCAN+rVV10's median error is 26% (0.08 eV), more often too high than too low, which misses our mark of 20%. Between cases that share an adatom or a substrate and differ by over 0.1 eV, it has the right order in 169 of 186 pairs, with a mean error of 47% of the mean difference. The measurements have errors too, and those of different laboratories sometimes differ severalfold. On the 67 that all three have, the median errors are 25% in r²SCAN+rVV10, 26% in PBEsol and 19% in RPBE.", "Against 26 measured adsorption energies of metal atoms, nearly all on metals, r²SCAN+rVV10's median error is 26% (0.53 eV; always guessing the measured median gives 15%), and it binds too strongly in 21. That misses our mark of 10%.", "A harder search from other starts, begun on another potential, was made for 24 random cases of this sort. It changed none of 31 barriers by over 0.03 eV, and 2 more had a value in only one of the searches. Rearranged structures are only met by chance, and it met one over 0.1 eV below the usual search's lowest in 1 of those cases. In one its lowest site was 1.6 eV (20%) higher.", "In 15 random cases on flat metals, two more layers with a finer k-mesh and more vacuum changed barriers by a mean of 0.01 eV (2% of their mean size) and at most 0.03 eV, and adsorption energies by a mean of 0.04 eV (1% or less of their mean size) and at most 0.14 eV. In 1 case the larger cell gave no barrier. In one more the two cells' lowest sites were unlike structures, 2.8 eV apart.", "In 11 random cases on flat metals, a wider cell changed barriers by a mean of 0.01 eV (3% of their mean size) and at most 0.07 eV, and adsorption energies by a mean of 0.04 eV (1% of their mean size) and at most 0.11 eV. In one more the two cells' lowest sites were unlike structures, 1.1 eV apart."], "meanings": "An adsorption energy is from the clean slab and the free atom, and is negative where the atom binds. A barrier for hopping is the highest saddle on the lowest route that was found from the adatom's lowest site to a copy of it, less that site's energy. A structure counts as rearranged, and not as a site, if an atom of the slab has left its place, or if the adatom lies over 2 Å below where it would touch the slab from above (by covalent radii). In an exchange the adatom takes a surface atom's place, and that atom becomes the adatom. Its barrier also counts from the lowest site.", "energies_eV": {"barrier for hopping, in the easiest direction": {"r²SCAN+rVV10": 0.171, "PBEsol": 0.182, "RPBE": 0.148}, "barrier for exchange with a surface atom": {"r²SCAN+rVV10": 0.1, "PBEsol": 0.015, "RPBE": 0.182}, "adsorption energy": {"r²SCAN+rVV10": -3.102, "PBEsol": -3.193, "RPBE": -2.44}}, "agreement_between_methods": ["The barrier for hopping spans 0.034 eV among these 3 methods, or 20% of their mean size.", "The adsorption energy spans 0.753 eV among these 3 methods, or 26% of their mean size.", "Of the easiest hop and exchange, the easiest hop is lower in RPBE, while exchange is lower in r²SCAN+rVV10 and PBEsol.", "They agree on the sign of each energy that more than one of them gives."], "rates_per_second": {"about": "At 25, 100, 250 and 400 °C, for crossing one copy of that saddle from the site that its barrier counts from, by transition-state theory with no tunnelling or recrossing. Every method takes r²SCAN+rVV10's prefactors, which treat the adatom alone, on a held slab, as a quantum harmonic oscillator. The prefactors haven't been checked against measurements, and an error of 0.1 eV in a barrier changes a rate 49-fold at 25 °C and 5.6-fold at 400 °C.", "hopping, in the easiest direction": {"prefactor": "3.0e12, 3.0e12, 3.0e12, 3.0e12 (from vibrations of 2.8, 4.6 and 5.1 THz at the site, and 4.5 and 4.8 THz across the saddle)", "note": "The barrier is under 3 kT from 400 °C in r²SCAN+rVV10 and RPBE. The motion is then no longer by separate hops, and the rate is only a scale.", "r²SCAN+rVV10": "3.9e9, 1.5e10, 6.8e10, 1.6e11", "PBEsol": "2.5e9, 1.0e10, 5.3e10, 1.3e11", "RPBE": "9.5e9, 3.0e10, 1.1e11, 2.3e11", "fastest_over_slowest": "3.8, 2.9, 2.1, 1.8"}, "exchange with a surface atom": {"prefactor": "3.0e12, 3.0e12, 3.0e12, 3.0e12 (assumed to be that for hopping in the easiest direction, so these rates may be tenfold off or more)", "note": "The barrier is under 3 kT from 25 °C in PBEsol, and from 250 °C in r²SCAN+rVV10. The motion is then no longer by separate hops, and the rate is only a scale.", "r²SCAN+rVV10": "6.2e10, 1.3e11, 3.3e11, 5.3e11", "PBEsol": "1.7e12, 1.9e12, 2.2e12, 2.3e12", "RPBE": "2.5e9, 1.0e10, 5.3e10, 1.3e11", "fastest_over_slowest": "6.7e2, 1.8e2, 41, 18"}}, "routes_in_r²SCAN+rVV10": {"barrier for hopping, in the easiest direction": "Routes of this height span the whole plane. On the corrected potential one of them has 3 moves, of 2.1, 2.1 and 1.5 Å, and advances by (-5.6, 0.0) Å.", "barrier for exchange with a surface atom": "On the corrected potential the Zn atom that is pushed out ends 1.8 Å from where the adatom was."}, "sites_and_saddles_in_r²SCAN+rVV10": {"lowest site": {"place": "a bridge", "nearest_neighbours_A": "1 Al at 2.31, 1 Zn at 2.32, 1 Al at 2.51, 1 Al at 2.62", "height_over_the_clean_slab's_outermost_atom_A": 1.41, "most_displaced_atom_of_the_slab": "Zn, by 0.40 Å", "adatom's_Hirshfeld_moment_muB": 0.0, "change_in_the_work_function_eV": 0.02, "atoms_around_the_adatom_A": "Cu 0.00 0.00 0.00; Al 1.84 0.11 -1.40; Zn -1.76 0.15 -1.51; Al 0.07 -2.19 -1.23; Al 0.03 2.31 -1.22; Al 0.06 -0.69 -3.62; Al -2.82 -2.35 -1.42; Al 2.96 -2.42 -1.42; Al -2.85 2.60 -1.42; Al 2.92 2.63 -1.41"}, "saddle of the hop": {"energy_over_the_lowest_site_eV": 0.171, "place": "0.4 Å from a bridge", "nearest_neighbours_A": "2 Al at 2.32, 1 Zn at 2.50", "height_over_the_clean_slab's_outermost_atom_A": 1.56, "most_displaced_atom_of_the_slab": "Al, by 0.25 Å", "adatom's_Hirshfeld_moment_muB": 0.0, "change_in_the_work_function_eV": -0.02, "adatom's_rough_share_of_the_motion_along_the_path": 0.63, "atoms_around_the_adatom_A": "Cu 0.00 0.00 0.00; Al -0.46 -1.65 -1.57; Al 1.20 1.22 -1.57; Zn -1.75 1.01 -1.46; Al 2.34 -1.35 -1.43; Al -0.37 0.22 -3.79; Al -3.26 -1.44 -1.55; Al -0.38 3.54 -1.55"}, "saddle of the exchange": {"energy_over_the_lowest_site_eV": 0.1, "nearest_neighbours_A": "1 Zn at 2.23, 2 Al at 2.30", "height_over_the_clean_slab's_outermost_atom_A": 0.92, "most_displaced_atom_of_the_slab": "Zn, by 1.03 Å, with its neighbours 1 Cu at 2.23, 2 Al at 2.40 Å", "adatom's_Hirshfeld_moment_muB": 0.0, "change_in_the_work_function_eV": 0.11, "adatom's_rough_share_of_the_motion_along_the_path": 0.05, "atoms_around_the_adatom_A": "Cu 0.00 0.00 0.00; Zn 1.88 1.09 -0.51; Al -2.07 0.54 -0.85; Al -0.57 -2.07 -0.85; Al -0.22 2.65 -0.76; Al 2.19 -1.52 -0.76; Al -0.31 -0.18 -3.03; Al -3.36 -1.94 -0.97; Al 1.13 2.24 -3.17; Al 2.50 -0.15 -3.17"}, "end of the exchange": {"nearest_neighbours_A": "1 Zn at 2.35, 2 Al at 2.43, 1 Al at 2.45, 1 Al at 2.46, 2 Al at 2.61", "height_over_the_clean_slab's_outermost_atom_A": -0.37, "most_displaced_atom_of_the_slab": "Zn, by 1.65 Å, with its neighbours 1 Cu at 2.35, 2 Al at 2.51 Å", "place": "in the place of the atom that it pushed out", "adatom's_Hirshfeld_moment_muB": 0.0, "change_in_the_work_function_eV": 0.02, "atoms_around_the_adatom_A": "Cu 0.00 0.00 0.00; Zn 1.49 -0.86 1.61; Al -0.94 2.21 0.35; Al -2.39 -0.29 0.35; Al -0.85 -1.16 -1.99; Al 0.58 1.32 -1.99; Al -0.56 -2.51 0.44; Al 1.89 1.74 0.44; Al 1.96 -1.13 -1.67; Al -2.27 1.31 -1.97; Al 2.24 -2.98 0.51; Al 3.70 -0.45 0.51; Al 0.62 -3.56 -1.91; Al 3.40 1.25 -1.91"}, "other site 1": {"energy_over_the_lowest_site_eV": 0.066, "place": "an fcc hollow (above no atom of the second layer)", "nearest_neighbours_A": "3 Al at 2.39", "height_over_the_clean_slab's_outermost_atom_A": 1.7, "most_displaced_atom_of_the_slab": "Al, by 0.12 Å", "adatom's_Hirshfeld_moment_muB": 0.0, "change_in_the_work_function_eV": -0.07, "atoms_around_the_adatom_A": "Cu 0.00 0.00 0.00; Al 1.50 -0.87 -1.65; Al -1.50 -0.86 -1.65; Al -0.01 1.73 -1.65; Zn 2.83 1.63 -1.75; Zn -0.01 -3.27 -1.76; Zn -2.84 1.64 -1.76"}}, "in_the_other_searches": {"RPBE": {"lowest site": {"place": "an hcp hollow (above an atom of the second layer)", "nearest_neighbours_A": "3 Al at 2.44", "size_of_the_adatom's_moment_muB": 0.0}, "saddle of the easiest hop": {"place": "0.4 Å from a bridge", "nearest_neighbours_A": "2 Al at 2.41, 1 Zn at 2.60", "size_of_the_adatom's_moment_muB": 0.0}}}, "clean_surface": {"work_function_eV": {"r²SCAN+rVV10": 4.08, "PBEsol": 4.04, "RPBE": 3.88}, "top_layer's_d_band_centre_from_the_Fermi_level_eV": {"r²SCAN+rVV10": {"Zn": -7.61}}}, "free_atom": {"moment_muB": {"r²SCAN+rVV10": 1.0, "PBEsol": 1.0, "RPBE": 1.0}}, "run_times": ["r²SCAN+rVV10 relaxation of a bulk metal in the DFT code (1 atoms): 7 s on 8 vCPUs (AMD EPYC).", "r²SCAN+rVV10 relaxation of a clean slab (64 atoms): 90 s on 16 vCPUs (AMD EPYC).", "search for sites and paths on the learned potential PET-MAD-S v1.6.0 (65 atoms): 471 s on 8 vCPUs (AMD EPYC).", "r²SCAN+rVV10 single points that steer the search in the DFT code, 4 runs (65 atoms): 28 to 154 s each on 16 vCPUs (AMD EPYC, AMD EPYC 9755, Intel Xeon).", "search for sites and paths on the learned potential PET-MAD-S v1.6.0, corrected to the DFT points so far, 13 runs (65 atoms): 308 to 867 s each on 8 vCPUs (AMD EPYC, Intel Xeon).", "r²SCAN+rVV10 points that settle a minimum, and its search for lower states, in the DFT code, 3 runs (65 atoms): 135 to 180 s each on 16 vCPUs (AMD EPYC, Intel Xeon).", "r²SCAN+rVV10 points that settle a saddle, and its search for lower states, in the DFT code, 5 runs (65 atoms): 180 to 276 s each on 16 vCPUs (Intel Xeon).", "r²SCAN+rVV10 single point of a clean slab, with the search for lower states, in the DFT code (64 atoms): 184 s on 16 vCPUs (Intel Xeon 6975P-C).", "r²SCAN+rVV10 states of a free atom in the DFT code (1 atoms): 31 s on 8 vCPUs (AMD EPYC).", "r²SCAN+rVV10 single points for the adatom's vibrations in the DFT code, 2 runs (65 atoms): 161 to 165 s each on 16 vCPUs (AMD EPYC 9755, Intel Xeon).", "PBEsol relaxation of a bulk metal in the DFT code (1 atoms): 5 s on 8 vCPUs (AMD EPYC).", "PBEsol relaxation of a clean slab, 2 runs (64 atoms): 21 to 121 s each on 16 vCPUs (AMD EPYC, Intel Xeon).", "PBEsol single point of a clean slab, with the search for lower states, in the DFT code (64 atoms): 141 s on 16 vCPUs (Intel Xeon).", "PBEsol states of a free atom in the DFT code (1 atoms): 11 s on 8 vCPUs (AMD EPYC).", "PBEsol points that settle a minimum, and its search for lower states, in the DFT code, 2 runs (65 atoms): 73 to 105 s each on 16 vCPUs (AMD EPYC, Intel Xeon).", "PBEsol points that settle a saddle, and its search for lower states, in the DFT code, 4 runs (65 atoms): 61 to 166 s each on 16 vCPUs (AMD EPYC, Intel Xeon).", "RPBE relaxation of a bulk metal in the DFT code (1 atoms): 6 s on 8 vCPUs (AMD EPYC).", "RPBE relaxation of a clean slab, 2 runs (64 atoms): 21 to 76 s each on 16 vCPUs (Intel Xeon).", "RPBE single point of a clean slab, with the search for lower states, in the DFT code (64 atoms): 123 s on 16 vCPUs (AMD EPYC).", "RPBE states of a free atom in the DFT code (1 atoms): 11 s on 8 vCPUs (AMD EPYC).", "RPBE points that settle a minimum, and its search for lower states, in the DFT code, 5 runs (65 atoms): 110 to 167 s each on 16 vCPUs (AMD EPYC, Intel Xeon).", "RPBE points that settle a saddle, and its search for lower states, in the DFT code, 7 runs (65 atoms): 95 to 152 s each on 16 vCPUs (AMD EPYC, Intel Xeon).", "RPBE single points that steer the search in the DFT code, 5 runs (65 atoms): 14 to 61 s each on 16 vCPUs (AMD EPYC, AMD EPYC 9755, Intel Xeon).", "r²SCAN+rVV10 points that settle a minimum, and its search for lower states, in the DFT code (65 atoms): 24 s on one H100.", "PBEsol points that settle a minimum, and its search for lower states, in the DFT code (65 atoms): 32 s on one H100."]}